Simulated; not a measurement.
{"formula": "MoRu2Zn", "space_group": "P4/mmm", "property": "relaxed structure and formation energy", "method": {"name": "r²SCAN", "program": "dft", "known_error": "On alloys and other crystals with few anions or none in our tests, it missed measured formation enthalpies by 0.05 eV per atom and volumes by 1.5% on average. Its competing phases and elements may have used any of our builds. Put on one zero, their energies agreed within 0.13 meV per atom in nine of ten, but about one magnetic run in fifty ended in another state."}, "notes": ["A learned potential took the relaxation's first steps, and DFT finished it. No distortion of lower symmetry was looked for, except any that an order of spins or orbitals brings, so the crystal may be unstable against one.", "The hull is built from a list of measured and predicted phases of these elements, in the same method. Most of those were relaxed by a learned potential and then loosely by DFT, which in a few left the potential's cell as it was.", "In our tests the cohesive energies of 22 transition metals missed by 0.4 eV per atom on average, and a compound carries its elements' errors in proportion.", "The states at the Fermi level are averaged over about 0.1 eV.", "The formation energy is relative to bcc Mo, hcp Ru and hcp Zn."], "structure": {"cell": {"a": 3.063, "c": 5.982}, "sites": [["Mo", "1a", 0, 0, 0], ["Ru", "2h", 0.5, 0.5, 0.2513], ["Zn", "1b", 0, 0, 0.5]], "relaxed_in": "r²SCAN", "before_relaxation": {"source": "a calculated one from the Alexandria database", "space_group": "P4/mmm", "cell": {"a": 3.091, "c": 6.038}, "sites": [["Mo", "1a", 0, 0, 0], ["Ru", "2h", 0.5, 0.5, 0.2509], ["Zn", "1b", 0, 0, 0.5]]}}, "values": {"formation_energy_eV_per_atom": -0.067, "energy_above_hull_meV_per_atom": 45, "cohesive_energy_eV_per_atom": 4.99, "band_gap_eV": 0.0, "states_at_fermi_level_per_eV_per_atom": 0.64, "unenhanced_sommerfeld_coefficient_mJ_per_K2_per_mol_of_atoms": 1.5, "density_g_per_cm3": 10.76, "volume_Å3_per_atom": 14.03, "magnetic_order": "none", "dimensions_of_bonding": 3, "is_polar": false, "nearest_neighbours_Å": {"Ru–Zn": 2.63, "Mo–Ru": 2.64}, "neighbours": {"Mo": "8 Ru at 2.64 Å, 2 Zn at 2.99 Å and 4 Mo at 3.06 Å", "Ru": "4 Zn at 2.63 Å, 4 Mo at 2.64 Å and 6 Ru (1 at 2.98, 1 at 3.01 and 4 at 3.06 Å)", "Zn": "8 Ru at 2.63 Å, 2 Mo at 2.99 Å and 4 Zn at 3.06 Å"}, "lowest_mixture_of_other_formulas": [{"formula": "MoRu3", "space_group": "P6_3/mmc", "share_of_atoms": 0.556, "formation_energy_eV_per_atom": -0.05, "structure_is_from": "the Materials Project"}, {"formula": "RuZn3", "space_group": "I4/mmm", "share_of_atoms": 0.333, "formation_energy_eV_per_atom": -0.175, "structure_is_from": "the Materials Project"}, {"formula": "Mo", "share_of_atoms": 0.111}], "energy_above_that_mixture_meV_per_atom": 19}, "notes_on_the_results": {"notes": ["The crystal lies 45 meV per atom above another structure of this formula, one built by analogy with a form of WRu₂Zn, in space group Fm-3m. That structure has a formation energy of −0.112 eV per atom and 14.0 Å³ per atom, and is listed with 4 atoms in its primitive cell. On its own mesh of k-points, that structure's gap is zero in r²SCAN.", "No lower state came from starting with parallel or opposed spins."]}, "run_times": {"relaxation_and_ground_state": ["The learned potential PET-MAD, first guess at the structure, which DFT may not use (4 atoms): 12 s on 4 vCPUs (AMD EPYC).", "r²SCAN single point, 9 runs: from 4 s (4 atoms, 512 k-points, light settings) to 18 s (8 atoms, 256 k-points, spin-polarised, light settings) on 4 vCPUs (Intel Xeon), summing to 77 s.", "r²SCAN relaxation (4 atoms, 648 k-points, 5 steps): 10 s on 4 vCPUs (Intel Xeon).", "r²SCAN relaxation (4 atoms, 3,600 k-points, 5 steps): 8 s on 16 vCPUs (AMD EPYC).", "r²SCAN single point with band energies (4 atoms, 810 k-points, bands at 337 k-points): 14 s on 4 vCPUs (Intel Xeon).", "Together these used 9.7 vCPU-minutes."]}}